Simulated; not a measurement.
{"material": "amorphous Si₇₇H₂₃ at 2.113 g/cm³", "nominal_atomic_percent": {"H": 23.0, "Si": 77.0}, "how_its_cells_were_made": "Learned potentials (NEPs) cooled 6 melts of about 122 atoms (starting temperature 2000 to 2300 K) at 4.8 to 300 K/ps, at the stated density. Of several coolings of each, the amorphous one of lowest energy was annealed by the learned potential PET-MAD. The amorphous ones were 5 from NEP89 and 1 from the NEP fitted to PBEsol. VASP, in r²SCAN+rVV10 without spin, then relaxed each glass's atoms at 0 K. Springs hindered gas molecules from forming while it was hot. The density is an input. So fast a quench leaves far more dangling bonds than a real film has, and the composition may really crystallise or unmix.", "cell": "Number 5 of 6. One cell's values scatter about the glass's.", "atoms_in_the_cell": {"H": 28, "Si": 94}, "structure": {"method": "A learned potential's quench, last relaxed in r²SCAN+rVV10 by our DFT code.", "cubic_cell_side_angstrom": 12.799, "positions_angstrom": {"H": [[9.81, 2.69, 5.9], [9.13, 3.66, 7.57], [8.27, 2.99, 11.81], [4.52, 11.33, 0.09], [3.35, 1.34, 12.09], [9.56, 2.06, 9.16], [4.55, 5.67, 1.83], [5.28, 0.17, 8.26], [4.63, 3.53, 2.85], [9.16, 4.39, 4.83], [2.77, 0.86, 2.66], [3.01, 1.83, 4.92], [10.57, 5.05, 8.96], [4.92, 0.8, 2.0], [2.36, 0.04, 6.23], [8.46, 4.16, 2.19], [6.99, 0.69, 6.55], [10.36, 2.2, 12.22], [2.94, 11.93, 12.28], [0.72, 1.29, 3.9], [4.59, 0.15, 5.47], [7.17, 12.77, 11.32], [6.43, 2.46, 9.99], [7.23, 4.19, 4.96], [7.82, 11.58, 9.43], [6.58, 2.59, 0.59], [7.18, 2.4, 4.66], [8.87, 4.57, 10.47]], "Si": [[1.11, 9.95, 11.05], [0.68, 6.27, 2.29], [3.02, 8.82, 10.44], [11.58, 0.0, 10.57], [11.58, 3.5, 12.01], [11.03, 8.24, 8.81], [0.27, 0.1, 0.87], [1.33, 10.99, 3.64], [10.3, 11.39, 3.21], [7.87, 12.28, 6.4], [2.34, 6.38, 3.97], [11.82, 4.45, 9.95], [8.88, 11.83, 8.41], [9.15, 7.69, 10.08], [10.05, 11.44, 11.86], [12.35, 9.21, 1.39], [0.46, 3.91, 8.26], [8.59, 10.04, 2.55], [4.85, 10.06, 9.58], [5.08, 5.24, 7.18], [8.63, 9.49, 11.47], [11.18, 7.8, 12.76], [2.21, 0.44, 9.35], [1.14, 1.75, 7.64], [1.26, 8.31, 7.22], [4.11, 4.04, 1.54], [2.74, 7.35, 8.68], [10.51, 4.82, 4.36], [0.53, 3.95, 2.78], [10.72, 5.48, 0.23], [3.17, 10.38, 4.83], [7.66, 1.51, 3.58], [7.86, 6.79, 1.85], [9.99, 4.87, 7.38], [12.32, 8.26, 10.76], [5.87, 3.78, 0.01], [11.23, 2.91, 3.25], [1.65, 5.91, 0.13], [4.32, 3.04, 7.53], [5.94, 5.74, 9.39], [0.85, 10.55, 7.61], [8.52, 6.54, 6.72], [4.29, 7.4, 6.98], [10.01, 6.06, 2.42], [10.33, 0.83, 8.82], [9.08, 2.79, 2.19], [9.27, 8.56, 5.84], [2.75, 8.17, 5.41], [1.71, 11.28, 0.01], [5.41, 10.21, 0.5], [2.56, 2.72, 6.04], [12.02, 10.52, 4.5], [5.57, 7.03, 11.38], [7.13, 11.46, 1.43], [11.42, 8.34, 5.03], [0.15, 1.59, 11.89], [9.21, 0.12, 4.59], [1.37, 0.4, 2.91], [7.51, 9.09, 4.39], [0.57, 11.61, 9.62], [6.27, 9.37, 11.3], [7.43, 7.36, 8.58], [5.85, 8.99, 7.72], [11.29, 11.37, 1.1], [6.51, 7.04, 3.79], [8.98, 5.72, 11.41], [3.45, 7.4, 12.28], [3.47, 3.52, 9.73], [6.8, 5.48, 5.56], [1.8, 9.75, 1.73], [8.15, 12.66, 12.45], [0.44, 6.09, 10.93], [5.98, 0.11, 2.79], [9.02, 8.57, 0.78], [3.85, 8.65, 1.4], [1.96, 3.65, 0.87], [5.68, 3.66, 10.48], [5.0, 11.78, 4.63], [2.38, 1.92, 11.11], [10.1, 10.03, 7.6], [12.09, 7.21, 6.95], [7.05, 5.78, 12.74], [10.73, 1.73, 5.23], [4.35, 6.9, 2.89], [11.66, 7.62, 2.89], [1.37, 4.41, 4.93], [12.16, 4.97, 6.31], [2.78, 11.52, 6.79], [8.88, 2.07, 12.79], [4.13, 12.09, 8.62], [11.86, 0.84, 7.03], [6.47, 10.49, 5.91], [2.02, 5.28, 9.37], [11.79, 11.35, 6.59]]}}, "density": {"method": "It's an input.", "g_per_cm3": 2.11}, "pressure": {"method": "The static pressure at that density, in r²SCAN+rVV10 by our DFT code.", "known_error": "It was within 1.5 GPa of VASP's in 19 films. It depends on the quench, and isn't a prediction of a deposited film's stress.", "gpa": 2.0}, "thermal_conductivity": {"method": "Calculated by the harmonic theory of Allen and Feldman, in r²SCAN+rVV10 without spin, by our plane-wave PAW DFT code. That relaxed the cell's atoms again at its volume, to 0.003 eV/Å, and found its force constants by perturbation theory, at 500 eV and the k-point (¼, ¼, ¼). They were interpolated to 4×4×4 wavevectors. The long-ranged forces of the Born charges are left out in this cell, where the filled and empty levels at that k-point, which may be a defect's, lie within 0.5 eV, and the levels there are smeared by 0.05 eV. A mode's diffusivity sums its couplings to the others by the heat flux, and we gave that sum's delta function a Gaussian's standard deviation of 1.1 meV, which is four spacings of the lower half of the modes. The modes have Bose–Einstein statistics, and the structure is frozen at every temperature. Anharmonicity, the long free paths of sound waves, any electrons' heat and a film's interfaces are left out.", "known_error": "It failed its check, and can read far too low. For 17 films of silicon nitride, silicon and carbon at room temperature, it gave a median 0.7 of the measured value, and 0.4 to 1.0 for eight in ten. It told them apart no better than one constant does. Hydrogenated silicon came out at a third of the measured value, and a bulk diamond-like carbon at under a tenth. Three carbon films read 0.8 to 1.5 at room temperature, and 0.4 to 0.9 at 100 K.", "cautions": ["Some of these results are doubtful; see the notes after them."], "at_300_k_w_per_m_k": 0.576, "along_x_y_and_z_at_300_k_w_per_m_k": [0.618, 0.477, 0.632], "by_temperature_w_per_m_k": {"100 K": 0.354, "150 K": 0.455, "200 K": 0.515, "250 K": 0.552, "300 K": 0.576, "400 K": 0.602, "500 K": 0.616, "600 K": 0.624}, "notes_on_the_results": {"cautions": ["In this cell, halving or doubling the Gaussian changes the value at 100 K by 11%."]}}, "run_times": ["r²SCAN+rVV10 relaxation, perturbation theory and Allen–Feldman sums in our DFT code (122 atoms): 1,998 s on 16 vCPUs (AMD EPYC)."]}